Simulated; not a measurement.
{"material": "amorphous SiO₂/largely crystalline HfO₂ with an oxide layer of 75% Al and 25% W", "family": "dipole layers between amorphous silica and largely crystalline hafnia", "design": {"dopant": "W", "codopant": "Al", "share": 75}, "added_cations_1e14_per_cm2": {"Al": 5.44, "W": 1.81}, "method": "Learned potentials made this structure. NEP89 quenched the two films, and PET-MAD relaxed them, and then, with every mass set to 25 u, melted the middle of the stack at 5000 K, held it at 3200 K for 4.5 ps, cooled it to 1400 K in 9 ps and then to 100 K, and relaxed it. r²SCAN at 500 eV (PAW, Γ point, dipole correction) then relaxed it for up to 12 steps, towards 0.12 eV/Å. Atoms tagged 0 stayed where the potentials put them, and those tagged 2 moved as one body. The undoped stacks' and crystalline oxides' values were calculated beforehand in the DFT code, with the same PAW files. A threshold shift is the vacuum step of a blank, which is the same stack with a layer of HfO₂, less this stack's.", "check_against_measurements": "This method missed its check: for six elements, differences between mean shifts were 0.32 V off, where 0.25 was allowed and predicting no change gives 0.44. That supports a large change's direction, and not its size. The other quantities are unchecked. Measured with Al alone, in other stacks: +40 mV for each 10¹⁴/cm² (Suarez-Segovia et al., IEEE Electron Device Letters), and +0.12 V for 0.56 nm of its oxide (Zheng et al., IEEE Transactions on Electron Devices, 2022). No measured shift was compared for W.", "limits": "There is no silicon channel, gate metal or fixed charge, and the layer was put at the interface by hand. The potentials have no explicit long-range electrostatics. PET-MAD's energies favour large dipoles more than r²SCAN's do, so it probably exaggerates differences between layers. The slab's free faces can set its gap. The melt's height is fixed by an assumed volume for each oxide, which the added thickness mostly repeats.", "note": "This is one small glass. Its step scatters from glass to glass by 0.6 to 1.2 V, depending on the layer, so only the mean of many is a prediction. A state's shares are as the DFT code divides it among the atoms, and another division would give other shares.", "zero_of_the_shifts": "The blank only adds HfO₂ to HfO₂, which should shift nothing, yet its vacuum step lies 0.26 ± 0.05 V from that of the stack with no layer, for an unknown cause. So the zero of these shifts is unsure by about that much, and those from the blank were mostly more negative than the measured ones.", "threshold_shift_of_all_cells_V": {"mean": 0.065, "standard_error": 0.077, "cells": 125, "mean_from_the_stack_with_no_layer": 0.329}, "r2SCAN": {"vacuum_step_hafnia_less_silica_eV": 0.116, "slab_gap_eV": 3.677, "highest_filled_state_shares": {"O": 0.95, "Si": 0.0, "Hf": 0.05, "Al": 0.0, "W": 0.0}, "lowest_empty_state_shares": {"O": 0.39, "Si": 0.01, "Hf": 0.07, "Al": 0.02, "W": 0.52}, "threshold_shift_V": -0.864, "largest_force_left_eV_per_angstrom": 0.048, "dopants": {"Al": {"effective_coordination_number": 4.03, "oxygen_bond_angstrom": 1.767, "share_of_its_oxygens_on_Si": 0.38, "share_of_its_oxygens_on_Hf": 0.38}, "W": {"effective_coordination_number": 3.81, "oxygen_bond_angstrom": 1.781, "share_of_its_oxygens_on_Si": 0.0, "share_of_its_oxygens_on_Hf": 0.38}}, "Si_O_Si_bridges": 43, "oxygens_on_one_Si": 9, "O_O_bonds": 0}, "structure_from_the_learned_potentials": {"cell_angstrom": [10.5, 10.5, 29.0], "elements": "O Si Si O Si Si O O O O O O O O Si Si O Si O O Si O Si O O O O O O O O O Si Si Si Si O Si O O O O O O O O O Si Si Si O O Si O Si Si Si O O Si O Si O O O O O O O O Si O O O O Hf O Hf Hf O O Hf O O Hf O O O O O O O O O Hf O O O O Hf Hf O Hf Hf Hf O O Hf O Hf O O Hf Hf Hf O Hf O Hf Hf O Hf O O O O O O O O O O O O Hf O O Hf O O Hf Hf O O O O O O O Al O Al W O O O Al O Al O O O O W Al Al O", "tags": "00111101010010011110101010000111100000111001111110000100010111100000100121211221211121122222111212121221122221222221121211111112212111122221121211111111111111111111111", "positions_angstrom": [[3.792, 8.636, 7.738], [7.759, 6.128, 6.005], [8.856, 0.924, 8.89], [4.792, 9.556, 12.351], [10.451, 8.724, 8.95], [0.847, 9.334, 11.772], [2.529, 9.743, 5.808], [4.172, 5.26, 9.953], [0.84, 8.974, 7.612], [9.678, 7.327, 9.073], [9.82, 1.981, 8.14], [0.315, 0.647, 6.12], [0.944, 8.821, 10.216], [5.934, 2.507, 5.714], [5.158, 8.145, 8.479], [9.387, 1.007, 11.789], [7.244, 5.68, 14.829], [3.176, 0.99, 9.188], [6.009, 0.454, 10.368], [5.305, 6.587, 8.097], [1.789, 1.657, 11.733], [7.894, 6.068, 7.616], [4.74, 5.426, 11.505], [7.062, 10.428, 5.668], [6.619, 2.99, 9.88], [6.581, 5.103, 5.556], [7.075, 1.338, 7.866], [5.059, 8.904, 5.431], [7.426, 7.683, 5.596], [5.326, 8.393, 10.041], [1.093, 8.323, 12.968], [8.518, 1.268, 10.394], [7.522, 4.119, 10.769], [0.003, 4.905, 6.143], [1.467, 10.311, 6.893], [2.9, 5.617, 5.938], [6.392, 8.9, 7.736], [5.436, 4.038, 6.022], [3.832, 4.351, 12.285], [4.58, 6.789, 12.32], [8.541, 3.586, 11.907], [0.161, 3.307, 5.99], [8.515, 2.015, 5.817], [6.348, 5.044, 11.424], [1.868, 0.076, 12.026], [0.187, 1.954, 11.57], [2.568, 2.006, 10.31], [9.025, 0.554, 14.731], [6.011, 1.633, 9.259], [7.073, 1.446, 6.248], [10.377, 5.223, 7.742], [4.625, 1.343, 8.446], [3.629, 8.592, 6.102], [8.531, 4.933, 9.749], [6.535, 8.962, 6.097], [9.963, 1.967, 6.52], [4.356, 5.309, 8.361], [2.324, 2.488, 12.996], [9.2, 5.596, 5.422], [2.397, 4.14, 13.002], [3.533, 10.166, 10.025], [4.913, 9.779, 10.802], [9.269, 9.9, 8.742], [1.372, 5.433, 5.47], [4.016, 4.548, 5.35], [2.956, 5.472, 7.563], [5.168, 4.098, 7.637], [2.117, 0.875, 7.967], [10.242, 9.937, 14.951], [3.246, 7.139, 5.53], [9.157, 5.873, 8.595], [9.756, 5.97, 17.42], [4.199, 7.396, 23.65], [9.516, 3.21, 18.633], [0.702, 10.211, 23.605], [5.995, 10.038, 19.366], [0.701, 6.344, 19.597], [0.701, 3.591, 22.115], [4.202, 8.842, 22.128], [5.735, 6.365, 17.503], [5.954, 5.006, 21.633], [2.545, 5.282, 19.449], [9.921, 4.623, 14.484], [0.989, 7.497, 15.786], [4.201, 3.59, 22.117], [0.402, 0.763, 18.928], [5.091, 0.462, 14.683], [5.953, 10.256, 21.643], [0.7, 4.956, 23.59], [7.699, 10.21, 23.604], [7.703, 4.957, 23.59], [2.452, 5.004, 21.634], [7.529, 3.674, 20.053], [9.696, 8.911, 17.643], [2.316, 10.154, 19.493], [7.699, 2.152, 23.646], [9.062, 6.112, 12.364], [7.699, 7.397, 23.648], [2.721, 1.566, 19.221], [5.95, 6.252, 23.22], [0.872, 7.694, 17.967], [4.199, 2.15, 23.648], [0.701, 8.844, 22.13], [9.396, 9.986, 19.373], [7.547, 2.628, 18.383], [2.452, 2.476, 21.832], [9.451, 7.73, 21.838], [7.701, 8.843, 22.128], [9.45, 10.256, 21.648], [5.76, 5.292, 19.471], [5.95, 7.729, 21.837], [2.45, 10.257, 21.645], [9.45, 6.251, 23.22], [9.449, 1.009, 23.229], [2.451, 6.252, 23.22], [4.148, 6.394, 19.681], [0.976, 2.612, 18.391], [0.701, 2.152, 23.644], [9.589, 5.087, 19.47], [5.95, 1.005, 23.227], [4.2, 9.395, 19.975], [1.2, 5.426, 15.877], [5.742, 1.454, 19.058], [7.758, 5.943, 19.071], [0.918, 3.831, 19.99], [7.848, 10.214, 15.42], [8.025, 3.832, 16.672], [9.45, 2.477, 21.834], [4.205, 10.208, 23.602], [2.668, 3.793, 17.978], [4.202, 4.956, 23.59], [5.843, 3.826, 17.983], [3.791, 1.176, 16.845], [0.675, 8.928, 19.962], [7.693, 5.846, 17.004], [9.452, 5.004, 21.632], [5.949, 2.477, 21.833], [7.7, 3.592, 22.115], [2.452, 7.73, 21.838], [4.229, 3.842, 20.012], [4.223, 2.586, 18.315], [2.451, 1.007, 23.227], [7.639, 9.01, 19.991], [0.701, 7.397, 23.649], [9.83, 9.948, 11.733], [2.414, 4.804, 14.488], [4.893, 8.27, 15.102], [7.495, 7.834, 16.54], [6.911, 7.952, 13.119], [1.113, 8.847, 14.645], [2.297, 9.068, 17.851], [5.736, 7.886, 16.631], [4.148, 10.2, 15.85], [8.681, 1.108, 13.221], [2.596, 9.776, 15.028], [2.135, 6.128, 17.532], [5.12, 8.127, 13.288], [0.565, 3.626, 16.615], [9.886, 4.518, 12.667], [5.309, 9.448, 17.387], [8.029, 0.676, 18.57], [9.215, 7.677, 14.713], [1.061, 4.608, 12.212], [8.091, 6.774, 13.712], [9.504, 3.474, 15.773], [8.826, 8.905, 16.058], [9.443, 1.808, 15.585]]}, "structure_after_r2SCAN": {"cell_angstrom": [10.5, 10.5, 29.0], "elements": "O Si Si O Si Si O O O O O O O O Si Si O Si O O Si O Si O O O O O O O O O Si Si Si Si O Si O O O O O O O O O Si Si Si O O Si O Si Si Si O O Si O Si O O O O O O O O Si O O O O Hf O Hf Hf O O Hf O O Hf O O O O O O O O O Hf O O O O Hf Hf O Hf Hf Hf O O Hf O Hf O O Hf Hf Hf O Hf O Hf Hf O Hf O O O O O O O O O O O O Hf O O Hf O O Hf Hf O O O O O O O Al O Al W O O O Al O Al O O O O W Al Al O", "tags": "00111101010010011110101010000111100000111001111110000100010111100000100121211221211121122222111212121221122221222221121211111112212111122221121211111111111111111111111", "positions_angstrom": [[3.792, 8.636, 7.738], [7.759, 6.128, 6.005], [8.805, 0.922, 8.824], [4.608, 9.539, 12.298], [10.412, 8.733, 8.916], [0.774, 9.336, 11.697], [2.529, 9.743, 5.808], [4.131, 5.214, 9.932], [0.84, 8.974, 7.612], [9.644, 7.337, 9.054], [9.82, 1.981, 8.14], [0.315, 0.647, 6.12], [0.922, 8.833, 10.154], [5.934, 2.507, 5.714], [5.158, 8.145, 8.479], [9.307, 1.002, 11.688], [7.091, 5.692, 14.549], [3.167, 1.002, 9.181], [5.948, 0.464, 10.396], [5.305, 6.587, 8.097], [1.708, 1.652, 11.68], [7.894, 6.068, 7.616], [4.668, 5.373, 11.486], [7.062, 10.428, 5.668], [6.562, 3.014, 9.857], [6.581, 5.103, 5.556], [7.075, 1.338, 7.866], [5.059, 8.904, 5.431], [7.426, 7.683, 5.596], [5.326, 8.405, 10.034], [0.978, 8.291, 12.864], [8.422, 1.263, 10.309], [7.473, 4.133, 10.738], [0.003, 4.905, 6.143], [1.467, 10.311, 6.893], [2.9, 5.617, 5.938], [6.392, 8.9, 7.736], [5.436, 4.038, 6.022], [3.782, 4.271, 12.25], [4.431, 6.744, 12.249], [8.491, 3.584, 11.852], [0.161, 3.307, 5.99], [8.515, 2.015, 5.817], [6.296, 5.057, 11.397], [1.789, 0.074, 11.964], [0.114, 1.934, 11.441], [2.556, 2.013, 10.298], [8.884, 0.58, 14.591], [5.989, 1.63, 9.284], [7.073, 1.446, 6.248], [10.377, 5.223, 7.742], [4.625, 1.343, 8.446], [3.629, 8.592, 6.102], [8.5, 4.914, 9.71], [6.535, 8.962, 6.097], [9.963, 1.967, 6.52], [4.356, 5.309, 8.361], [2.197, 2.475, 12.963], [9.2, 5.596, 5.422], [2.314, 4.122, 12.934], [3.49, 10.146, 9.962], [4.844, 9.778, 10.775], [9.235, 9.904, 8.664], [1.372, 5.433, 5.47], [4.016, 4.548, 5.35], [2.956, 5.472, 7.563], [5.168, 4.098, 7.637], [2.117, 0.875, 7.967], [10.087, 9.96, 14.78], [3.246, 7.139, 5.53], [9.157, 5.873, 8.595], [9.515, 5.97, 17.177], [3.918, 7.393, 23.393], [9.242, 3.214, 18.388], [0.42, 10.207, 23.348], [5.728, 10.096, 19.167], [0.433, 6.347, 19.393], [0.42, 3.588, 21.858], [3.92, 8.839, 21.871], [5.508, 6.399, 17.296], [5.672, 5.002, 21.377], [2.297, 5.292, 19.236], [9.784, 4.693, 14.313], [0.752, 7.502, 15.619], [3.919, 3.587, 21.86], [0.135, 0.779, 18.728], [4.955, 0.486, 14.454], [5.672, 10.252, 21.387], [0.419, 4.953, 23.333], [7.417, 10.207, 23.348], [7.422, 4.954, 23.333], [2.17, 5.001, 21.377], [7.233, 3.675, 19.795], [9.432, 8.919, 17.428], [2.047, 10.19, 19.252], [7.417, 2.149, 23.389], [9.003, 6.151, 12.154], [7.417, 7.394, 23.392], [2.473, 1.585, 18.914], [5.669, 6.249, 22.963], [0.613, 7.73, 17.792], [3.918, 2.147, 23.391], [0.42, 8.841, 21.874], [9.118, 10.006, 19.146], [7.283, 2.645, 18.123], [2.17, 2.473, 21.576], [9.17, 7.726, 21.582], [7.419, 8.84, 21.872], [9.168, 10.253, 21.392], [5.514, 5.298, 19.238], [5.669, 7.726, 21.58], [2.169, 10.254, 21.389], [9.169, 6.248, 22.963], [9.168, 1.006, 22.972], [2.169, 6.249, 22.963], [3.902, 6.394, 19.474], [0.714, 2.611, 18.153], [0.419, 2.149, 23.388], [9.34, 5.09, 19.229], [5.669, 1.002, 22.97], [3.929, 9.422, 19.72], [1.034, 5.442, 15.746], [5.47, 1.501, 18.806], [7.519, 5.945, 18.827], [0.65, 3.831, 19.736], [7.683, 10.265, 15.259], [7.787, 3.845, 16.397], [9.168, 2.474, 21.578], [3.923, 10.205, 23.345], [2.408, 3.838, 17.713], [3.92, 4.953, 23.334], [5.6, 3.869, 17.702], [3.596, 1.233, 16.558], [0.405, 8.933, 19.708], [7.449, 5.841, 16.767], [9.17, 5.001, 21.376], [5.668, 2.474, 21.577], [7.418, 3.588, 21.859], [2.17, 7.727, 21.581], [3.967, 3.846, 19.749], [3.974, 2.644, 18.028], [2.169, 1.004, 22.971], [7.358, 9.019, 19.738], [0.419, 7.393, 23.392], [9.756, 9.947, 11.617], [2.302, 4.813, 14.394], [4.693, 8.273, 14.931], [7.261, 7.83, 16.274], [6.75, 7.965, 12.866], [0.947, 8.855, 14.525], [2.023, 9.116, 17.612], [5.518, 7.917, 16.456], [3.985, 10.244, 15.615], [8.538, 1.106, 13.073], [2.428, 9.798, 14.82], [1.928, 6.204, 17.374], [4.974, 8.1, 13.176], [0.335, 3.662, 16.417], [9.829, 4.583, 12.528], [5.094, 9.496, 17.16], [7.754, 0.698, 18.357], [9.021, 7.732, 14.482], [1.013, 4.597, 12.085], [7.946, 6.796, 13.462], [9.298, 3.524, 15.561], [8.599, 8.902, 15.849], [9.319, 1.849, 15.408]]}, "run_times": ["melt and quench of 2 cells with the learned potential PET-MAD, 64 runs (167 atoms): 2,477 to 5,431 s each on 4 vCPUs (AMD EPYC, Intel Xeon).", "r²SCAN relaxation, 128 runs (167 atoms): 90 to 1,024 s each on 16 vCPUs (AMD EPYC, Intel Xeon).", "HSE06 single point, 4 runs (167 atoms): 403 to 511 s each on 16 vCPUs (AMD EPYC)."]}